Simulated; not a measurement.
{"formula": "CaMnRhSi2", "space_group": "I-4m2", "property": "relaxed structure and formation energy", "method": {"name": "r²SCAN", "program": "dft", "known_error": "On magnetic metals in our tests, it missed measured formation enthalpies by 0.08 eV per atom and volumes by 2% on average. Its competing phases and elements may have used any of our builds. Put on one zero, their energies agreed within 0.13 meV per atom in nine of ten, but about one magnetic run in fifty ended in another state."}, "notes": ["A learned potential took the relaxation's first steps, and DFT finished it. No distortion of lower symmetry was looked for, except any that an order of spins or orbitals brings, so the crystal may be unstable against one.", "The hull is built from a list of measured and predicted phases of these elements, in the same method. Most of those were relaxed by a learned potential and then loosely by DFT, which in a few left the potential's cell as it was.", "In our tests the cohesive energies of 22 transition metals missed by 0.4 eV per atom on average, and a compound carries its elements' errors in proportion.", "The states at the Fermi level are averaged over about 0.1 eV.", "The formation energy is relative to fcc Ca, antiferromagnetic δ-Mn (lower in r²SCAN than its usual form), fcc Rh and diamond Si.", "Our list of phases has no other structure of this formula, so none was compared.", "r²SCAN can give a metal moments that are too large, or that the real one lacks, and can choose the wrong order."], "structure": {"cell": {"a": 4.009, "c": 10.345}, "sites": [["Ca", "2a", 0, 0, 0], ["Mn", "2c", 0, 0.5, 0.25], ["Rh", "2d", 0, 0.5, 0.75], ["Si", "4e", 0, 0, 0.3797]], "relaxed_in": "r²SCAN", "before_relaxation": {"source": "a calculated one, made by putting other elements into a structure from the Materials Project or the Crystallography Open Database and relaxing it with the learned potential PET-OMat", "space_group": "I-4m2", "cell": {"a": 4.033, "c": 10.247}, "sites": [["Ca", "2a", 0, 0, 0], ["Mn", "2c", 0, 0.5, 0.25], ["Rh", "2d", 0, 0.5, 0.75], ["Si", "4e", 0, 0, 0.377]]}}, "values": {"formation_energy_eV_per_atom": -0.741, "energy_above_hull_meV_per_atom": 28, "cohesive_energy_eV_per_atom": 4.76, "band_gap_eV": 0.0, "states_at_fermi_level_per_eV_per_atom": 0.36, "unenhanced_sommerfeld_coefficient_mJ_per_K2_per_mol_of_atoms": 0.84, "density_g_per_cm3": 5.08, "volume_Å3_per_atom": 16.63, "magnetic_order": "ferromagnetic", "kind_of_order_is_decided_in_this_method": true, "net_moment_μB_per_formula_unit": 2.76, "dimensions_of_bonding": 3, "is_polar": false, "nearest_neighbours_Å": {"Mn–Si": 2.41, "Rh–Si": 2.41, "Ca–Si": 3.1}, "neighbours": {"Ca": "8 Si at 3.10 Å, 4 Mn at 3.27 Å and 4 Rh at 3.27 Å", "Mn": "4 Si at 2.41 Å, 4 Rh at 2.83 Å and 4 Ca at 3.27 Å", "Rh": "4 Si at 2.41 Å, 4 Mn at 2.83 Å and 4 Ca at 3.27 Å", "Si": "2 Mn at 2.41 Å, 2 Rh at 2.41 Å, 1 Si at 2.49 Å and 4 Ca at 3.10 Å"}, "lowest_mixture_of_other_formulas": [{"formula": "CaMn2Si2", "space_group": "I4/mmm", "share_of_atoms": 0.5, "formation_energy_eV_per_atom": -0.491, "structure_is_by_analogy": true}, {"formula": "CaRh2Si2", "space_group": "I4/mmm", "share_of_atoms": 0.5, "formation_energy_eV_per_atom": -1.046, "structure_is_from": "the Materials Project"}], "energy_above_that_mixture_meV_per_atom": 28}, "run_times": {"relaxation_and_ground_state": ["r²SCAN single point, 8 runs (spin-polarised): from 9 s (5 atoms, 128 k-points) to 28 s (5 atoms, 12×12×12 k-mesh) on 4 vCPUs (AMD EPYC), summing to 2.2 min.", "r²SCAN single point, 4 runs (spin-polarised): from 20 s (10 atoms, 288 k-points, light settings) to 72 s (20 atoms, 432 k-points) on 16 vCPUs (AMD EPYC), summing to 2.5 min.", "r²SCAN relaxation (5 atoms, 512 k-points, spin-polarised, 6 steps): 17 s on 4 vCPUs (AMD EPYC).", "r²SCAN relaxation, 2 runs (spin-polarised, 5 steps): 18 s (10 atoms, 240 k-points) and 46 s (20 atoms, 120 k-points) on 16 vCPUs (AMD EPYC).", "r²SCAN single point with band energies (5 atoms, 12×12×12 k-mesh, bands at 284 k-points, spin-polarised): 15 s on 16 vCPUs (AMD EPYC).", "Together these used 72 vCPU-minutes."]}}